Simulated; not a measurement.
{"formula": "CaTi4O8", "space_group": "C2/m", "property": "band gap and magnetic moments under pressure", "method": {"name": "r²SCAN+U (U = 1.4 eV on Ti), from cells of slightly less and more volume with the shape and atoms relaxed, at 0 K", "program": "dft", "known_error": "In our tests of r²SCAN on nine mostly stiff crystals without moments, the gap's dE/d ln V was on average 1.0 eV from the measured one and its dE/dP 7 meV per GPa, though a soft crystal's error per GPa can be many times that, and those tests say nothing of a magnet's slopes."}, "notes": ["The remaining notes are on the crystal's structure and ground state.", "r²SCAN+U can choose the wrong magnetic order, or give one to a crystal that really has none.", "A U can give moments to a compound with one d electron that really has none, as it does the metal SrVO₃, and VO₂, whose ions really pair.", "With a U, an order of the d orbitals can distort a crystal far more than it really does."], "caution": "Some of these results are doubtful; see the notes after them.", "structure": {"cell": {"a": 10.417, "b": 5.969, "c": 6.511, "beta": 121.31}, "sites": [["Ca", "2a", 0, 0, 0], ["Ti", "2c", 0, 0, 0.5], ["Ti", "2d", 0, 0.5, 0.5], ["Ti", "4f", 0.25, 0.25, 0.5], ["O", "4i", 0.2237, 0, 0.673], ["O", "4i", 0.2629, 0, 0.3102], ["O", "8j", 0.0298, 0.2493, 0.3112]], "relaxed_in": "r²SCAN+U (U = 1.4 eV on Ti)", "starting_structure": "a calculated one from the Materials Project"}, "values": {"gap_slope_with_pressure_meV_per_GPa": null, "gap_slope_with_log_volume_eV": null, "least_direct_gap_slope_with_log_volume_eV": null, "log_moment_slope_with_log_volume": 0.02, "hydrostatic_bulk_modulus_GPa": 82.4}, "ground_state": {"method": "r²SCAN+U", "program": "dft", "energy_above_hull_meV_per_atom": 94, "band_gap_eV": 0.61, "magnetic_order": "ferromagnetic", "kind_of_order_is_decided_in_this_method": false}, "notes_on_the_results": {"notes": ["With 2% less and more volume (steps of 0.02 in ln V), and the shape and atoms relaxed, in the same magnetic order, the pressure changes by +1.72 and −1.58 GPa, which is a bulk modulus of 82.4 GPa. Each 1% of volume changes a by 0.19%, b by 0.16% and c by 0.54%, and the angles too.", "The r²SCAN+U gap changes by −47 meV when squeezed and by +27 meV when stretched. Those make no single slope. The squeezed side alone gives a dE/d ln V of 2.36 eV and the stretched side 1.33, and neither counts as a result.", "The least direct gap changes by −73 meV when squeezed and by +61 meV when stretched. Those make no single slope. The squeezed side alone gives a dE/d ln V of 3.63 eV and the stretched side 3.04, and neither counts as a result.", "The integral of the spin density's size, which is 0.17 μB per atom, changes by −0.02% when squeezed and by +0.05% when stretched, so d ln m/d ln V is 0.02. The net moment doesn't change.", "The remaining notes are on the crystal's structure and ground state.", "The crystal's relaxation began in space group R-3m with 13 atoms in the primitive cell, and didn't keep that symmetry.", "The magnetic order is undecided, since the lowest states are too close to rank with confidence."]}, "run_times": {"this_property": ["r²SCAN+U relaxation in a fixed cell, 7 runs (13 atoms, 240 k-points, spin-polarised): from 15 s (2 steps) to 94 s (6 steps) on 16 vCPUs, summing to 4.2 min.", "r²SCAN+U single point with band energies, 3 runs (13 atoms, 240 k-points, spin-polarised): from 11 s (bands at 65 k-points) to 16 s (bands at 67 k-points) on 16 vCPUs (AMD EPYC), summing to 43 s.", "Together these used 78 vCPU-minutes."]}}